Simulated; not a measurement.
{"title": "A matched pair for the selective deposition of Mo: MoF₆, with no inhibitor, on Mo(110) and on hydroxylated SiC", "precursor": "MoF₆ [molybdenum hexafluoride]", "co-reactant": "H₂ [hydrogen]", "series": ["Selective deposition: each precursor, with no inhibitor, on two surfaces. The first is bare Mo(110), and the second is 4H-SiC(0001), with one OH on each top Si atom", "Selective deposition: MoF₆ [molybdenum hexafluoride], with no inhibitor, on two surfaces. The first is bare Mo(110), and the second is each member in turn"], "method": "Plane-wave PAW DFT, on periodic slabs. Learned potentials quenched any glass and proposed the poses and paths, and r²SCAN+rVV10 refined the lowest, so it gives the structures, bond lengths and charges. The other functionals' energies are single points on those structures, with hybrids only where the slab has a gap. A lower pose or path may exist, and only a few sorts of first reaction were searched.", "known_errors": "Such calculations failed our test of whether they predict a measured selectivity. A kinetic rule, which we fixed beforehand, turned their energies into a call of growth on one surface, on the other, or with no selectivity. It was right for 22 of 50 published cases (44%), where always saying “no selectivity” is right for 25. Of the 25 selective cases it got 6 and had 3 backwards, and it called 9 of the other 25 selective. Where all the functionals agreed it was right for 19 of 38. On 24 further cases it got 11, as does that same guess. This tests the slabs, the energies and that rule together, and says nothing of any one energy's accuracy. The simpler comparisons of rates that are given here weren't tested themselves, and neither they nor the methods' agreement should be read as a forecast of whether or where a film grows. Each surface is one small, ideal patch, which is taken to stay as it is. A rate is that of the most reactive site that was found, however scarce, so a face with few such sites can seem as reactive as one with many. Steps, grain boundaries, dirt, later reactions, the precursor's decomposition in the gas and the growth of nuclei are left out, so a ratio of first steps' rates isn't a film's selectivity. This method's transition states missed our check against measurements: r²SCAN+rVV10 put 18 of 19, mostly of small molecules on silicon and metals, lower against the gas than experiments do, and was off by 0.38 eV on average (76% of their mean size, or 3.7 decades in a rate at 250 °C), and rev-vdW-DF2 by 0.30 eV (59%). A second check judged r²SCAN+rVV10's mean errors by pass marks that we fixed beforehand. Its measurements are mostly of small molecules, and its desorptions mostly of weakly bound ones, near 200 K. The 55 free-energy barriers to desorption from metals were 22% off, mostly too high, which passes, but is no better than guessing one value for all (rev-vdW-DF2 was 30% off, mostly too low, and misses). Without Au and Ag r²SCAN+rVV10's error is 32%, which would miss. The 31 on bare oxides and graphite were 18% off, which passes (rev-vdW-DF2 was 29% off, and misses). The 20 prefactors of desorption were 1.5 decades off, mostly too high, which only just passes, but is no better than guessing one value for all. The 16 free-energy barriers to a first reaction on metals were 26% off, mostly too low, which misses (rev-vdW-DF2 was 26% off, mostly too low, and misses). The 14 free-energy barriers to a layer's decomposition on metals were 51% off, mostly too high, which misses, and is no better than guessing one value for all (rev-vdW-DF2 was 50% off, and misses). The worst was four times too high, in a perfect layer that left its fragments no free site, and 3 more layers gave no value. The 10 chances that a precursor reacts at a collision were 4.2 decades off, too high in 8, which misses, and is no better than guessing one value for all (rev-vdW-DF2 was 4.0 decades off, too high in 8, and misses). About half of those references are our estimates from the dose that saturates a face, whereas the calculation is for its best site. The 12 chances that H₂ or CH₄ reacts at a collision with a metal were 1.6 decades off, too high in 12, which passes (rev-vdW-DF2 was 1.0 decades off, too high in 10, and passes). The 43 full layers' densities were 27% off, which misses. On metals the outcome was right for 42 of 43 molecules that react on heating, and 18 of 27 that leave whole, which misses. Another 5 of its slowest cases hadn't ended. No rate was checked for a precursor of Mo, Ru or Hf, on a native oxide, or for any precursor on a layer.", "definitions": "Energies are electronic ones, in eV, with no zero-point term. A binding energy, a top and a reaction energy count from the surface and the molecule apart, and are negative where they lie lower. A reaction's top is its highest saddle, or what stands in for one, and its products may lie higher still. Its barrier is that top above the whole molecule's bound state, as it's given. No barrier was searched between that state and the gas or a path's start, so the desorption barrier is taken as the binding's size. A reaction's values are those of the site where its path was followed, and its product may lie lower at another. A table of the fastest reaction's rates takes each method's own fastest at each temperature. A star marks what is bound to the surface, and ·H a molecule or ligand that has taken up a hydrogen.", "rates": {"about": "Rates are by transition-state theory, from each named method's energies on r²SCAN+rVV10's structures, with a value for each temperature. The spread is the range of the methods' logarithms. rev-vdW-DF2 and optB88-vdW are close kin, so their agreement shows little. Gases are ideal, with their translation, rigid rotation, symmetry number and spin. Calculated vibrations are r²SCAN+rVV10's harmonic ones, of the whole molecule and of the surface's light atoms that it engages. A small imaginary one counts as real, and any under 50 cm⁻¹ is raised to that. Estimated vibrations come from a rule of ours, which turns a gas's rigid motions into soft vibrations and is fitted to calculated ones, so their prefactors are only typical ones. On 919 calculated states, most of them outside that fit, it misses the free energy's thermal part by 12% on average (about 13-fold in a rate at 280 °C), and by far more with bulky ligands, so it's shifted to match a like calculated state where there is one. Every site is taken to cover 0.2 nm², to match the calculated one, to ignore its neighbours and to trap each molecule that strikes it while it's empty. Desorption follows from that by detailed balance. “At once” marks a constant over kT/h, about 10¹³ s⁻¹, where this theory fails and no spread is given. A reaction's rate is how fast an unreacted site is converted for good, if that were its only reaction. A product can fall back until its by-product leaves, or until a further step uses it up, which is assumed to take a second. Only the time that a site spends unreacted is counted, so a rate can exceed that step's. A reaction with no barrier, whose product lies below the bound molecule, is taken straight from the gas, with no wait as that molecule, so its rate is an upper limit. An H atom that splits off an arriving molecule on a metal is assumed not to return. The rate includes the wait for a molecule, so it can't exceed the collisions, and methods that all reach that limit may still differ on the barrier. Tunnelling, other conformers and a weakly bound molecule's free gliding are left out, so the spread isn't the whole error. These are single steps on an ideal face, and not rates of growth.", "celsius": [250, 400, 550], "pressures_Pa": {"precursor": 10, "co-reactant": 100}}, "surfaces": {"Mo(110)": {"is": "bare Mo(110)", "work_function_eV": {"r²SCAN+rVV10": 4.74}}, "hydroxylated SiC": {"is": "4H-SiC(0001), with one OH on each top Si atom", "note": "The full, ordered layer is an idealised ending. It ends on a hexagonally stacked bilayer, which is one of this polytype's two sorts of terrace.", "slab's_band_edges_from_the_vacuum_eV": {"r²SCAN+rVV10": {"highest_filled": -5.79, "lowest_empty": -3.0}, "HSE06-D3(BJ)": {"highest_filled": -6.28, "lowest_empty": -2.91}}}}, "precursor_on_the_clean_surfaces": {"Mo(110)": {"cell": "1.12 nm², 64 atoms before the gas, 3×3 k-points and 570 eV", "whole_molecule": {"held_by": "4 bonds between its F and the face's Mo and 2 bonds between its Mo and the face's Mo", "shortest_distances_Å": {"its F to the face's Mo": 2.07, "its Mo to the face's Mo": 3.21}, "its_most_stretched_bond": "Mo–F, by 13%", "bader_charge_of_the_bound_molecule_e": -1.64, "binding_energy_eV": {"r²SCAN+rVV10": -3.39, "rev-vdW-DF2": -2.59, "optB88-vdW": -2.79, "spread": "0.80 eV (24%)"}, "vibrations": "calculated", "desorption": {"log10_prefactor_per_second_at_400_C": 15.7, "log10_rate_constant_per_second": {"r²SCAN+rVV10": [-15.9, -8.8, -4.3], "rev-vdW-DF2": [-8.1, -2.8, 0.6], "optB88-vdW": [-10.0, -4.3, -0.7], "spread": [7.8, 6.0, 4.9]}}}, "fastest_reaction_by_r²SCAN+rVV10_at_400_C": {"equation": "MoF₆ → MoF₄* + F* + F*", "doubts": ["Some of these results are doubtful; see the notes after them."], "sort": "a reaction in which its Mo–F bond parts", "bader_charge_of_the_gas's_atoms_at_its_end_e": -3.02, "reaction_energy_eV": {"r²SCAN+rVV10": -6.16, "rev-vdW-DF2": -5.26, "optB88-vdW": -5.4, "spread": "0.90 eV (15%)"}, "vibrations": "calculated", "notes_on_the_results": {"doubts": ["No barrier was found on the path to its product, so its rate is an upper limit.", "Its reaction energy is that of a lower form of the product, to which no way was calculated."]}}, "log10_rate_of_the_fastest_reaction_per_site_per_second": {"r²SCAN+rVV10": [4.2, 4.1, 4.1], "rev-vdW-DF2": [4.2, 4.1, 4.1], "optB88-vdW": [4.2, 4.1, 4.1], "spread": [0.0, 0.0, 0.0]}, "other_reactions": [{"equation": "MoF₆ → MoF₄* + F* + F*, in which further bonds part too", "doubts": ["Some of these results are doubtful; see the notes after them."], "r²SCAN+rVV10": {"top_eV": -3.38, "reaction_energy_eV": -6.08}, "notes_on_the_results": {"doubts": ["Bonds other than its own changed too, and the energies include that.", "Its reaction energy is that of a lower form of the product, to which no way was calculated."]}}]}, "hydroxylated SiC": {"cell": "0.98 nm², 132 atoms before the gas, 1×1 k-points and 570 eV", "doubts": ["Some of these results are doubtful; see the notes after them."], "whole_molecule": {"held_by": "1 hydrogen bond between its F and the face's H", "shortest_distances_Å": {"its F to the face's H": 2.16}, "bader_charge_of_the_bound_molecule_e": -0.13, "binding_energy_eV": {"r²SCAN+rVV10": -0.34, "rev-vdW-DF2": -0.25, "optB88-vdW": -0.39, "HSE06-D3(BJ)": -0.27, "spread": "0.14 eV (41%)"}, "vibrations": "calculated", "desorption": {"log10_prefactor_per_second_at_400_C": 14.5, "log10_rate_constant_per_second": {"r²SCAN+rVV10": [12.5, 12.9, 13.2], "rev-vdW-DF2": ["at once", "at once", "at once"], "optB88-vdW": [12.0, 12.6, 12.9], "HSE06-D3(BJ)": ["at once", "at once", "at once"]}}}, "fastest_reaction_by_r²SCAN+rVV10_at_400_C": {"equation": "O–H* + MoF₆ → O–MoF₅* + HF", "doubts": ["Some of these results are doubtful; see the notes after them."], "sort": "exchange of its F with the face's O–H", "lengths_at_its_top_Å": {"O–H, parting": 0.98, "H–F, forming": 2.25, "Mo–O, forming": 2.06}, "barrier_eV": {"r²SCAN+rVV10": 0.86, "rev-vdW-DF2": 1.03, "optB88-vdW": 1.01, "HSE06-D3(BJ)": 1.01, "spread": "0.17 eV (20%)"}, "top_eV": {"r²SCAN+rVV10": 0.52, "rev-vdW-DF2": 0.78, "optB88-vdW": 0.63, "HSE06-D3(BJ)": 0.74, "spread": "0.26 eV (50%)"}, "reaction_energy_with_the_by_product_in_the_gas_eV": {"r²SCAN+rVV10": 0.03, "rev-vdW-DF2": 0.14, "optB88-vdW": -0.01, "HSE06-D3(BJ)": -0.1, "spread": "0.24 eV"}, "desorption_barrier_of_the_by_product_eV": {"r²SCAN+rVV10": 0.47, "rev-vdW-DF2": 0.39, "optB88-vdW": 0.42, "HSE06-D3(BJ)": 0.38, "spread": "0.09 eV (19%)"}, "vibrations": "calculated", "log10_prefactor_per_second_at_400_C": 9.8, "notes_on_the_results": {"doubts": ["An approximate top stands in for its transition state, so its rate is rough.", "Its saddle is DFT's version of a proposed path's top, and wasn't joined to the reactants and the product, so a higher one may lie on the way."]}}, "log10_rate_of_the_fastest_reaction_per_site_per_second": {"r²SCAN+rVV10": [-5.6, -4.6, -3.9], "rev-vdW-DF2": [-8.1, -6.5, -5.4], "optB88-vdW": [-6.6, -5.3, -4.5], "HSE06-D3(BJ)": [-7.7, -6.2, -5.2], "spread": [2.5, 1.9, 1.5]}, "notes_on_the_results": {"doubts": ["In r²SCAN+rVV10 the bound molecule closes the slab's gap, so part of an electron has probably moved between them, and the binding may depend more than usual on the cell and the functional."]}}}, "co_reactant_on_the_clean_surface": {"Mo(110)": {"cell": "1.12 nm², 64 atoms before the gas, 3×3 k-points and 510 eV", "whole_molecule": {"held_by": "2 bonds between its H and the face's Mo", "shortest_distances_Å": {"its H to the face's Mo": 1.88}, "its_most_stretched_bond": "H–H, by 17%", "bader_charge_of_the_bound_molecule_e": -0.17, "binding_energy_eV": {"r²SCAN+rVV10": -0.5, "rev-vdW-DF2": -0.4, "optB88-vdW": -0.35, "spread": "0.15 eV (30%)"}, "vibrations": "calculated", "desorption": {"log10_prefactor_per_second_at_400_C": 14.4, "log10_rate_constant_per_second": {"r²SCAN+rVV10": [10.2, 11.2, 11.7], "rev-vdW-DF2": [11.1, 11.9, 12.3], "optB88-vdW": [11.6, 12.3, 12.6], "spread": [1.4, 1.1, 0.9]}}}, "fastest_reaction_by_r²SCAN+rVV10_at_400_C": {"equation": "H₂ → H* + H*", "doubts": ["Some of these results are doubtful; see the notes after them."], "sort": "scission of its H–H bond", "lengths_at_its_top_Å": {"H–H, parting": 1.06}, "bader_charge_of_the_gas's_atoms_at_its_end_e": -0.98, "barrier_eV": {"r²SCAN+rVV10": 0.05, "rev-vdW-DF2": 0.07, "optB88-vdW": 0.08, "spread": "0.03 eV"}, "top_eV": {"r²SCAN+rVV10": -0.45, "rev-vdW-DF2": -0.34, "optB88-vdW": -0.27, "spread": "0.18 eV (40%)"}, "reaction_energy_eV": {"r²SCAN+rVV10": -1.62, "rev-vdW-DF2": -1.41, "optB88-vdW": -1.33, "spread": "0.29 eV (18%)"}, "vibrations": "calculated", "log10_prefactor_per_second_at_400_C": 13.0, "notes_on_the_results": {"doubts": ["By r²SCAN+rVV10 at 400 °C its H could return within a second, so its rate holds only if that H is carried off."]}}, "log10_rate_of_the_fastest_reaction_per_site_per_second": {"r²SCAN+rVV10": [6.2, 6.2, 6.1], "rev-vdW-DF2": [6.2, 6.1, 6.0], "optB88-vdW": [6.2, 6.0, 5.9], "spread": [0.0, 0.2, 0.2]}}}, "comparison": {"about": "These are calculated steps on ideal slabs, and no forecast of whether or where a film grows, even where the methods agree. A rule that we built on such steps called 22 of 50 published cases of selective deposition rightly (44%), where always saying “no selectivity” gets 25. What follows comes from the same states as the rates above. The precursor's uptake is how often an empty site gains it for at least a second. Where the bound molecule stays that long, every collision is assumed to count, less any that a calculated saddle before that state turns back. Otherwise it's the collisions times the chance of its likeliest reaction that leaves its central atom there. It has a range where a product can fall back or carry that atom off, or where the whole molecule, if it ignored its neighbours, would fill most sites but leaves within a second, as the further step that uses that state up takes a second or no time. Where r²SCAN+rVV10 has a by-product leave within that second, its calculated exit is the further step, and gives no range.", "log10_of_the_precursor's_uptake_on_Mo(110)_over_that_on_hydroxylated SiC": {"r²SCAN+rVV10": [9.8, 8.7, 8.0], "rev-vdW-DF2": [12.3, 10.6, 9.5], "optB88-vdW": [10.8, 9.5, 8.6], "spread": [2.5, 1.9, 1.5]}, "at_400_C": "By r²SCAN+rVV10, on Mo(110) the precursor binds by 3.4 eV and stays, and is assumed to be taken up at every collision, which is an upper limit, as any barrier on its way in is left out. On hydroxylated SiC the precursor is taken up by reacting (O–H* + MoF₆ → O–MoF₅* + HF), at very roughly 10^-5 s⁻¹. On hydroxylated SiC the top is approximate, so the rate is rough. On hydroxylated SiC part of that reaction's way has no calculated top, so the rate may be too high. Its calculated uptake is at least tenfold faster on Mo(110) by all 3 methods."}, "run_times": {"about": "Measured hours of all the calculations that this pair draws on, most of which other records share. A card is a GPU.", "programs": ["dft", "dft", "PET-MAD-S 1.6.0", "simple-dftd3 1.7"], "r²SCAN+rVV10": {"core_hours": 977.35}, "rev-vdW-DF2": {"core_hours": 40.8}, "optB88-vdW": {"core_hours": 57.27}, "HSE06-D3(BJ)": {"core_hours": 15.61}, "searches, and other runs": {"core_hours": 75.44, "card_hours": 0.04}}}